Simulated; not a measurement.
{"material": "3 layers of GaSe, stacked as AbbA CaaC AbbA", "series": ["3 layers of GaSe: the stacking changes", "GaSe in alternating (ABA) stacking: the number of layers changes"], "method": "Plane-wave PAW DFT in VASP, with static nuclei and a dipole correction, for a free-standing stack. It's relaxed in r²SCAN+rVV10 at 480 eV and 12×12 k-points, and again in each of rev-vdW-DF2, optB86b-vdW and LDA, on that method's own lattice. The lattice is the lone layer's. HSE06-D3(BJ) gives single points on the r²SCAN+rVV10 structures, at 350 eV and 6×6 k-points. Levels are generalised Kohn–Sham ones, on the mesh and the lines of symmetry, or for HSE06 on its mesh and at the main method's edges and valleys. Spin–orbit coupling is left out unless it's named, and starts with spin were tried in r²SCAN+rVV10. Each layer's type of structure is assumed, and it may never have been made in that form. The stacking is chosen, and keeps its threefold symmetry. It needn't be the lowest. The FFT grids are set by hand, so that compared runs share them, and VASP warns wherever one is under its accurate size.", "definitions": "A stacking's letters are its planes' sites from the bottom, with capitals for the anions and a space between layers. Two layers are parallel if the sites run the same way from the first plane of each to its second. The binding energy is against the layers alone on the same lattice, per area of one interface, and a spacing is between the facing planes of atoms. The potential's step is the electrostatic potential in the vacuum above less that below, and so is positive where the dipole points up. An electron's vacuum level is that much higher below than above. The polarisation is the dipole per area, which is ε₀ times the step. The moved electrons are those that cross the middle of a gap as the layers are put together.", "known_errors": ["Against measurements, r²SCAN+rVV10's mean absolute error, as a share of their mean, is 16% for the steps of BN's and four dichalcogenides' parallel stacks of 2 to 6 layers (chiefly Wang et al., arXiv:2108.07659, and Cao et al., arXiv:2407.20303; 14 values, mostly too low; 18% in changes between like cases, with 13 of 16 the right way; mark met); 0.3% for hexagonal layers' lattice constants, against their bulk crystals' (11 values, mostly too high; 2.2% in changes between like cases, with 53 of 53 the right way; mark met); 1.6% for the distances between layers' middles, against their bulk crystals' (13 values, mostly too high; 3.4% in changes between like cases, with 67 of 67 the right way; mark met). The marks are our own, and were set beforehand.", "r²SCAN+rVV10's steps are 10% off measured ones in bilayers and 20% in thicker stacks, for BN and dichalcogenides. It puts MoS₂'s above those of WS₂, MoSe₂ and WSe₂, where the one study of all four puts it lowest.", "The LDA has no long-range dispersion. Its binding energies in an early sample of bilayers differ from r²SCAN+rVV10's by 34% (144 cases, mostly below, and 50% at worst).", "Band edges and gaps weren't checked against measurements. These methods' gaps, HSE06's included, are usually under a free layer's quasiparticle gap."], "layers": [{"layer": "GaSe", "structure": "of GaSe's type", "r²SCAN+rVV10": {"own_lattice_constant_A": 3.751, "strain_percent": 0.0, "size_of_its_own_step_V": 0.0}}], "each_layer_against_the_one_below": ["parallel", "parallel"], "lattice_constant_A": {"r²SCAN+rVV10": 3.751, "rev-vdW-DF2": 3.783, "optB86b-vdW": 3.773, "LDA": 3.706}, "binding_energy_meV_per_A2": {"r²SCAN+rVV10": 14.96, "LDA": 8.89}, "spacings_from_the_bottom_A": {"r²SCAN+rVV10": [3.307, 3.307], "rev-vdW-DF2": [3.219, 3.219], "optB86b-vdW": [3.219, 3.219], "LDA": [3.097, 3.097]}, "potential's_step_mV": {"r²SCAN+rVV10": 0.0, "rev-vdW-DF2": 0.0, "optB86b-vdW": 0.0, "LDA": 0.0, "HSE06-D3(BJ)": 0.0}, "methods_agree_on_its_sign": "too small to tell", "polarisation_pC_per_m": {"r²SCAN+rVV10": 0.0, "rev-vdW-DF2": 0.0, "optB86b-vdW": 0.0, "LDA": 0.0, "HSE06-D3(BJ)": 0.0}, "rise_of_the_mean_potential_at_the_atoms_from_each_layer_to_the_next_mV": {"r²SCAN+rVV10": [25.5, -25.5], "rev-vdW-DF2": [35.9, -35.9], "rev-vdW-DF2 with spin–orbit coupling": [36.0, -36.0], "optB86b-vdW": [34.3, -34.3], "LDA": [42.3, -42.3], "HSE06": [23.6, -23.6]}, "electrons_moved_up_across_each_gap_1e12_per_cm2": {"r²SCAN+rVV10": [-0.73, 0.73]}, "gap_eV": {"r²SCAN+rVV10": 1.829, "rev-vdW-DF2": 1.153, "rev-vdW-DF2 with spin–orbit coupling": 1.134, "optB86b-vdW": 1.239, "LDA": 1.327, "HSE06": 2.244}, "valence_and_conduction_edges_against_the_vacuum_above_eV": {"r²SCAN+rVV10": [-5.581, -3.752], "rev-vdW-DF2": [-5.523, -4.37], "rev-vdW-DF2 with spin–orbit coupling": [-5.5, -4.366], "optB86b-vdW": [-5.492, -4.253], "LDA": [-5.433, -4.106], "HSE06": [-5.819, -3.575]}, "their_places": {"r²SCAN+rVV10": ["0.11 of the way from Γ to K, with 25%, 50% and 25% on the layers from the bottom", "Γ, with 29%, 42% and 29% on the layers from the bottom"], "rev-vdW-DF2 with spin–orbit coupling": ["0.11 of the way from Γ to K, with 26%, 48% and 26% on the layers from the bottom", "Γ, with 31%, 38% and 31% on the layers from the bottom"], "HSE06": ["0.12 of the way from Γ to M, with 25%, 50% and 25% on the layers from the bottom", "Γ, with 29%, 42% and 29% on the layers from the bottom"]}, "r²SCAN+rVV10_structure": {"cell_A": [[3.2484, -1.8754, 0.0], [3.2484, 1.8754, 0.0], [0.0, 0.0, 35.0]], "fractional_positions": {"Se": "0.0000 0.0000 0.2016; 0.0000 0.0000 0.3376; 0.6667 0.6667 0.4320; 0.6667 0.6667 0.5680; 0.0000 0.0000 0.6624; 0.0000 0.0000 0.7984", "Ga": "0.3333 0.3333 0.2348; 0.3333 0.3333 0.3043; 0.0000 0.0000 0.4653; 0.0000 0.0000 0.5347; 0.3333 0.3333 0.6957; 0.3333 0.3333 0.7652"}}, "run_times": ["r²SCAN+rVV10 relaxation in VASP, 3 runs (4 atoms): 202 to 407 s each on 8 vCPUs (AMD EPYC).", "r²SCAN+rVV10 relaxation in VASP, 2 runs (12 atoms): 831 to 2,124 s each on 16 vCPUs (AMD EPYC, Intel Xeon).", "r²SCAN+rVV10 single point and bands in VASP (12 atoms): 476 s on 32 vCPUs (Intel Xeon).", "rev-vdW-DF2 relaxation in VASP, 2 runs (4 atoms): 92 to 240 s each on 8 vCPUs (AMD EPYC, Intel Xeon).", "rev-vdW-DF2 relaxation in VASP (12 atoms): 559 s on 16 vCPUs (Intel Xeon).", "rev-vdW-DF2 single point and bands in VASP (12 atoms): 487 s on 16 vCPUs (AMD EPYC).", "rev-vdW-DF2 single point and bands with spin–orbit coupling in VASP (12 atoms): 1,117 s on 32 vCPUs (AMD EPYC).", "optB86b-vdW relaxation in VASP, 2 runs (4 atoms): 97 to 213 s each on 8 vCPUs (AMD EPYC).", "optB86b-vdW relaxation in VASP (12 atoms): 573 s on 16 vCPUs (Intel Xeon).", "optB86b-vdW single point and bands in VASP (12 atoms): 299 s on 16 vCPUs (AMD EPYC).", "LDA relaxation in VASP, 2 runs (4 atoms): 68 to 106 s each on 8 vCPUs (AMD EPYC).", "LDA relaxation in VASP (12 atoms): 281 s on 16 vCPUs (AMD EPYC).", "LDA single point and bands in VASP (12 atoms): 327 s on 16 vCPUs (AMD EPYC).", "r²SCAN+rVV10 single points with spin in VASP (12 atoms): 5,691 s on 16 vCPUs (AMD EPYC).", "r²SCAN+rVV10 single points of the layers, together and alone, in VASP (12 atoms): 953 s on 16 vCPUs (AMD EPYC).", "HSE06-D3(BJ) single point in VASP (12 atoms): 1,203 s on 32 vCPUs (AMD EPYC)."]}